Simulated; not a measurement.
{"formula": "Fe5Rh3", "space_group": "Cmmm", "property": "plasma frequency and Fermi velocity", "method": {"name": "r²SCAN", "program": "The DFT code and BoltzTraP2 26.3.1", "known_error": "In our tests on 28 metals, its plasma frequencies missed the measured ones by 13% in the median and were mostly too high, most of all in the magnets Fe and FeSn, at 1.7 and 2.6 times the measured."}, "notes": ["BoltzTraP2 interpolated the bands from 324 irreducible k-points. The sums over the Fermi surface are at 300 K, without spin–orbit coupling. The plasma frequency is Drude's, unscreened. All electrons are taken to have one mean free path λ, which isn't calculated. Correlations that make electrons heavier are left out.", "These are the figures of the magnetic order that is given, and can change much with that order.", "The remaining notes are on the crystal's structure and ground state.", "r²SCAN can give a metal moments that are too large, or that the real one lacks, and can choose the wrong order."], "caution": "The crystal's structure or ground state is in some doubt; see the notes after the results.", "values": {"plasma_frequency_eV": 4.79, "rms_fermi_velocity_1e5_m_per_s": 6.46, "resistivity_times_mean_free_path_1e-16_ohm_m2": 18.4, "lowest_plasma_frequency_eV": 4.71, "highest_plasma_frequency_eV": 4.92, "resistivity_times_mean_free_path_along_best_axis_1e-16_ohm_m2": 17.7, "resistivity_times_mean_free_path_along_worst_axis_1e-16_ohm_m2": 18.9, "spin_polarisation_of_current_percent": 77}, "structure": {"cell": {"a": 5.93, "b": 8.392, "c": 4.188}, "sites": [["Fe", "2a", 0, 0, 0], ["Fe", "4e", 0.25, 0.25, 0], ["Fe", "4h", 0.2427, 0, 0.5], ["Rh", "2b", 0.5, 0, 0], ["Rh", "4j", 0, 0.2509, 0.5]], "relaxed_in": "r²SCAN", "starting_structure": "a calculated one from the Alexandria database"}, "ground_state": {"method": "r²SCAN", "program": "dft", "energy_above_hull_meV_per_atom": 0, "magnetic_order": "ferromagnetic"}, "notes_on_the_results": {"notes": ["The plasma frequency is 4.92 eV along c, 4.74 along b and 4.71 along a, with a root mean square of 4.79.", "The resistivity times λ is 17.7 × 10⁻¹⁶ Ω m² along c, 18.5 along b and 18.9 along a, with a harmonic mean of 18.4.", "The mean plasma frequency is 4.51 eV for the majority spin and 1.61 eV for the minority spin, which add in squares. In these sums the two spins have 0.08 and 0.19 states per eV and atom, with root-mean-square velocities of 11.0 and 2.62 × 10⁵ m/s. With one relaxation time, the current's spin polarisation is 77%, in favour of the majority spin.", "The remaining notes are on the crystal's structure and ground state.", "The ground state leaves out spin–orbit coupling, which is strong on Rh, and can change or remove the moments, and with them the order and any gap."]}, "run_times": {"this_property": ["r²SCAN single point with band energies, 3 runs (8 atoms, 864 k-points, spin-polarised): from 16 s (bands at 128 k-points) to 26 s (bands at 320 k-points) on 16 vCPUs (AMD EPYC), summing to 66 s.", "BoltzTraP2, band interpolation and Boltzmann transport, 2 runs (8 atoms, 16 bands): 30 s (128 irreducible k-points) and 32 s (324 irreducible k-points) on 4 vCPUs (AMD EPYC).", "Together these used 22 vCPU-minutes."]}}